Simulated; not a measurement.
{"formula": "Ba2ScRhO6", "space_group": "Fm-3m", "property": "magnetic moments under pressure", "method": {"name": "r²SCAN, from cells of slightly less and more volume with the shape and atoms relaxed, at 0 K", "program": "dft", "known_error": "In our tests of r²SCAN on three strongly magnetic metals, the net moment's fall with pressure was within 12% of the measured one in two of them, but three times too small in YFe₂, and in 29 crystals whose d ln m/d ln V was 1 or more, another meta-GGA found no magnetic order in half, and typically differed by a factor of two in the rest."}, "notes": ["The remaining notes are on the crystal's structure and ground state.", "Without a U, r²SCAN can turn an insulating oxide or halide with moments into a metal.", "r²SCAN can give a metal moments that are too large, or that the real one lacks, and can choose the wrong order."], "caution": "The crystal's structure or ground state is in some doubt; see the notes after the results.", "values": {"log_moment_slope_with_log_volume": 0.11, "hydrostatic_bulk_modulus_GPa": 158}, "structure": {"cell": {"a": 8.126}, "sites": [["Ba", "8c", 0.25, 0.25, 0.25], ["Sc", "4a", 0, 0, 0], ["Rh", "4b", 0.5, 0.5, 0.5], ["O", "24e", 0.2579, 0, 0]], "relaxed_in": "r²SCAN", "starting_structure": "a calculated one from the Alexandria database"}, "ground_state": {"method": "r²SCAN", "program": "dft", "energy_above_hull_meV_per_atom": 0, "magnetic_order": "ferromagnetic"}, "notes_on_the_results": {"notes": ["With 2% less and more volume (steps of 0.02 in ln V), and the shape and atoms relaxed, in the same magnetic order, the pressure changes by +3.30 and −3.01 GPa, which is a bulk modulus of 158 GPa.", "The integral of the spin density's size, which is 0.21 μB per atom, changes by −0.21% when squeezed and by +0.22% when stretched, so d ln m/d ln V is 0.11. The net moment doesn't change.", "The remaining notes are on the crystal's structure and ground state.", "The Rh ions lie on a symmetry axis and, by a rough count from the net moment, may have their d level partly filled. Uniform strains that split it led to no clearly lower state, but no run started from a Jahn–Teller distortion that alternates from ion to ion. So r²SCAN could have missed a gap that needs such a distortion, or an order of the orbitals or charges.", "The ground state leaves out spin–orbit coupling, which is strong on Rh, and can change or remove the moments, and with them the order and any gap."]}, "run_times": {"this_property": ["r²SCAN relaxation in a fixed cell, 3 runs (10 atoms, 9×9×9 k-mesh, spin-polarised): from 9 s (1 step) to 13 s (3 steps) on 16 vCPUs (AMD EPYC), summing to 35 s."]}}